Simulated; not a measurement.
{"formula": "Y2PdAl6", "space_group": "P-3m1", "property": "orbital make-up of the electronic states", "method": {"name": "r²SCAN, with Löwdin's projections of the states", "program": "our DFT code", "known_error": "In our tests on 61 crystals, our DFT code and VASP agreed within 0.05 eV on a centre and 1 point on a share nine times in ten, but another choice of orbitals often changes a share by 10 to 60% of itself, and typically moves a centre by 0.1 eV, or by 0.3 for an early metal's d and 0.7 for a metal's p."}, "notes": ["Our DFT code projects the states on free atoms' orbitals, made orthogonal by Löwdin's method, and our own script averages over energy, so counts and shares are approximate.", "A shell's centre is the mean energy of the middle 80% of its filled states, over all its element's atoms, and its marks are the means around their 10% and 90% points. Its count includes its share of the bonds, so a formally empty shell has one too.", "Energies are from the Fermi level, and states are counted down to −12 eV, or −17 for Y 4d and Al 3p. A shell may have gaps between its marks, so its centre is a mean and needn't be a level. Weight in a distant band can pull a mark far out, and the centre too.", "Densities of states are of both spins, and are converged to about 5%, except beside narrow peaks and in dips. Those at the Fermi level are averaged over about 0.1 eV, so beside a steep edge they take in its tail.", "The rest of the states lies in shells that aren't named, such as most elements' outer s, or in no orbital, as between the atoms. Most metals' empty p shells aren't projected on, so their neighbours' counts and shares take in part of that weight.", "The d shell of Y is wide enough to take in part of the neighbours' states, so its weight in the filled states and at the Fermi level can be too high."], "structure": {"cell": {"a": 5.787, "c": 5.882}, "sites": [["Y", "2d", "1/3", "2/3", 0.1363], ["Pd", "1a", 0, 0, 0], ["Al", "6i", 0.1724, 0.8276, 0.6779]], "relaxed_in": "r²SCAN", "starting_structure": "a calculated one from the Alexandria database"}, "values": {"filled_shells": {"Y 4d": {"electrons_per_atom": 2.3, "centre_eV": -1.98, "lower_mark_eV": -5.6, "upper_mark_eV": -0.2}, "Pd 4d": {"electrons_per_atom": 9.3, "centre_eV": -3.87, "lower_mark_eV": -5.1, "upper_mark_eV": -2.3}, "Al 3p": {"electrons_per_atom": 2.2, "centre_eV": -3.15, "lower_mark_eV": -7.1, "upper_mark_eV": -0.6}}, "states_at_the_fermi_level_per_eV_per_atom": 0.41, "mean_states_per_eV_per_atom_in_ranges_from_the_fermi_level": {"−1.5 to 0 eV": 0.51, "−0.3 to 0 eV": 0.53, "0 to 0.3 eV": 0.42, "0 to 1.5 eV": 0.35}, "shares_at_the_fermi_level_percent": {"Y 4d": 42, "Al 3p": 41, "Pd 4d": 7, "the rest": 10}, "states_at_the_fermi_level_per_eV_per_atom_of_its_element": {"Y 4d": 0.77, "Pd 4d": 0.25, "Al 3p": 0.25}}, "ground_state": {"method": "r²SCAN", "program": "our DFT code", "energy_above_hull_meV_per_atom": 69, "magnetic_order": "none"}, "notes_on_the_results": {"notes": ["Within 1.5 eV of the Fermi level the density of states, per eV and atom and averaged over about 0.1 eV, is highest (0.69) at −0.35 eV. It stays above half of that from −2.18 to +0.33 eV, which reaches beyond those 1.5 eV. Within 1.5 eV of the Fermi level it is lowest (0.20) at +0.60 eV."]}, "run_times": {"this_property": ["Our DFT code, r²SCAN single point with density of states (9 atoms, 294 k-points, 1,859-point k-mesh for the density of states): 11 s on 16 vCPUs (AMD EPYC)."]}}